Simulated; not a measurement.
{"formula": "Ra4Mn3CmO12", "space_group": "R-3m", "property": "relaxed structure and formation energy", "method": {"name": "r²SCAN+U (U = 1.7 eV on Mn)", "program": "dft", "known_error": "On oxides and halides with a U in our tests, it missed measured formation enthalpies by 0.03 eV per atom and volumes by 1% on average."}, "notes": ["DFT took every step of the relaxation. No distortion of lower symmetry was looked for, except any that an order of spins or orbitals brings, so the crystal may be unstable against one.", "The values with spin–orbit coupling rest on a further run, with no atom moved and the spins started along c. All the others leave it out. With Pa to Cm we haven't tested the coupling's effect on the formation energy against measurement, and it can differ much between functionals and between programs.", "The hull is built from a list of measured and predicted phases of these elements, in the same method. Most of those were relaxed by a learned potential and then loosely by DFT, which in a few left the potential's cell as it was.", "The energies of the metals with a U, and of O₂, F₂ and Cl₂, each have a shift that is fitted to measured formation enthalpies.", "The density takes Cm's mass number as 247.", "A label such as Ra1 counts that element's sites, in the structure's order.", "Our list of phases has no other structure of this formula, so none was compared.", "Nearly all the compounds of Cm and Ra from which the hull is built are copies of like elements' compounds, so a missing competing phase is likelier than usual.", "Radium and curium have no stable isotopes, so this crystal is radioactive.", "r²SCAN+U can choose the wrong magnetic order, or give one to a crystal that really has none."], "caution": "Some of these results are doubtful; see the notes after them.", "structure": {"cell": {"a": 5.932, "c": 28.723}, "sites": [["Ra", "6c", 0, 0, 0.2164], ["Ra", "6c", 0, 0, 0.3693], ["Mn", "3a", 0, 0, 0], ["Mn", "6c", 0, 0, 0.088], ["Cm", "3b", 0, 0, 0.5], ["O", "18h", 0.1425, 0.8575, 0.9576], ["O", "18h", 0.1561, 0.8439, 0.1224]], "relaxed_in": "r²SCAN+U (U = 1.7 eV on Mn)", "before_relaxation": {"source": "a guess, made by putting other elements into another crystal's structure, with its cell estimated from like compounds, by learned potentials and a fit to DFT's volumes", "space_group": "R-3m", "cell": {"a": 5.925, "c": 29.019}, "sites": [["Ra", "6c", 0, 0, 0.2186], ["Ra", "6c", 0, 0, 0.3694], ["Mn", "3a", 0, 0, 0], ["Mn", "6c", 0, 0, 0.0884], ["Cm", "3b", 0, 0, 0.5], ["O", "18h", 0.1454, 0.8546, 0.9588], ["O", "18h", 0.1546, 0.8454, 0.1207]]}}, "values": {"formation_energy_eV_per_atom": -2.631, "energy_above_hull_meV_per_atom": 7, "band_gap_eV": 0.0, "states_at_fermi_level_per_eV_per_atom": 0.14, "unenhanced_sommerfeld_coefficient_mJ_per_K2_per_mol_of_atoms": 0.33, "density_g_per_cm3": 8.58, "volume_Å3_per_atom": 14.59, "magnetic_order": "ferrimagnetic", "kind_of_order_is_decided_in_this_method": true, "net_moment_μB_per_formula_unit": 9.0, "formation_energy_with_spin_orbit_eV_per_atom": -2.642, "band_gap_with_spin_orbit_eV": 0.0, "states_at_fermi_level_with_spin_orbit_per_eV_per_atom": 0.15, "dimensions_of_bonding": 3, "is_polar": false, "nearest_neighbours_Å": {"Mn–O": 1.88, "Cm–O": 2.22, "Ra–O": 2.9}, "neighbours": {"Ra1 and Ra2": "12 O at 2.90 to 3.14 Å", "Mn1 and Mn2": "6 O at 1.88 to 1.96 Å [MnO₆ octahedron, angles 80 to 97°]", "Cm": "6 O at 2.22 Å [CmO₆ octahedron]", "O1": "2 Mn at 1.91 and 1.96 Å (82° apart) and 4 Ra (1 at 2.90, 2 at 2.98 and 1 at 2.99 Å)", "O2": "1 Mn at 1.88 Å, 1 Cm at 2.22 Å and 4 Ra (2 at 2.97, 1 at 3.08 and 1 at 3.14 Å)"}, "shortest_distances_of_other_pairs_Å": {"Mn–Mn": 2.53, "Ra–Mn": 3.52, "Ra–Cm": 3.71, "Ra–Ra": 4.0}, "lowest_mixture_of_other_formulas": [{"formula": "RaMnO3", "space_group": "P6_3/mmc", "share_of_atoms": 0.75, "formation_energy_eV_per_atom": -2.487, "structure_is_by_analogy": true}, {"formula": "RaCmO3", "space_group": "Imma", "share_of_atoms": 0.25, "formation_energy_eV_per_atom": -3.092, "structure_is_by_analogy": true}], "energy_above_that_mixture_meV_per_atom": 7}, "notes_on_the_results": {"notes": ["The states at the Fermi level are averaged over about 0.1 eV. Its bands overlap so little that this average may be what gives it most of them, so they and the Sommerfeld coefficient are only rough.", "Through its 12 O, Ra1 shares faces with 7 Ra, 4 Mn and 3 Cm, and corners with 9 Ra and 3 Mn. Through its 12 O, Ra2 shares faces with 7 Ra, 6 Mn and 1 Cm, and corners with 9 Ra and 3 Mn. Through its 6 O, Mn1 shares faces with 6 Ra and 2 Mn, and corners with 6 Ra. Through its 6 O, Mn2 shares faces with 7 Ra and 1 Mn, and corners with 3 Ra and 3 Cm. Through its 6 O, Cm shares faces with 8 Ra, and corners with 6 Mn.", "The formation energy is relative to bcc Ra, Mn's fitted energy, antiferromagnetic distorted double hcp Cm and O₂'s fitted energy.", "The relaxed crystal is itself among the listed phases, one built by analogy with a form of Ba₄CeMn₃O₁₂.", "Occupations of the d shells' natural orbitals, out of 1 for each spin, with U = 1.7 eV on Mn: Mn1, majority 0.99 × 3, 0.49 × 2 and minority 0.34 × 2, 0.14 × 3; Mn2, majority 0.99 × 2, 0.98, 0.51 × 2 and minority 0.32 × 2, 0.13 × 3.", "The electrons with a U may settle in several states, and this is the lowest that a search found in this cell.", "It has no gap, as the valence and conduction bands overlap, by at least 0.03 eV.", "With spin–orbit coupling it has no gap, as the valence and conduction bands, of both spins together, overlap by at least 0.04 eV. Without it there is none, as they overlap by at least 0.03 eV. The two overlaps come from different k-points, so a change in them needn't all be the coupling's.", "The crystal comes out as a metal with its U, which suits insulators: a U favours moments, and an order of charges or orbitals that would open a gap can be missed."]}, "run_times": {"relaxation_and_ground_state": ["r²SCAN+U single point, 12 runs (20 atoms, spin-polarised): from 34 s (25 k-points, light settings) to 4.0 min (32 k-points) on 4 vCPUs (Intel Xeon), summing to 25 min.", "r²SCAN+U single point, 22 runs (spin-polarised): from 11 s (20 atoms, 108 k-points, light settings) to 11 min (40 atoms, 196 k-points) on 16 vCPUs, summing to 28 min.", "r²SCAN+U search for the lowest filling of the orbitals, 2 runs (20 atoms, 16 k-points, spin-polarised, light settings): 34 s to 2.5 min each on 4 vCPUs (Intel Xeon).", "r²SCAN+U relaxation, 4 runs (spin-polarised): from 44 s (20 atoms, 64 k-points, 6 steps) to 15 min (40 atoms, 32 k-points, 21 steps) on 16 vCPUs, summing to 24 min.", "r²SCAN+U single point with band energies, 3 runs (20 atoms, 392 k-points, spin-polarised): from 34 s (bands at 15 k-points) to 1.7 min (bands at 98 k-points) on 16 vCPUs, summing to 2.9 min.", "r²SCAN+U single point with density of states (20 atoms, 64 k-points, 512-point k-mesh for the density of states, spin-polarised): 53 s on 16 vCPUs (Intel Xeon).", "r²SCAN+U+SOC single point with density of states (20 atoms, 64 k-points, 512-point k-mesh for the density of states): 2.6 min on 16 vCPUs (AMD EPYC).", "r²SCAN+U+SOC single point with band energies (20 atoms, 64 k-points, bands at 14 k-points): 3.9 min on 16 vCPUs (Intel Xeon).", "Together these used 19 vCPU-hours."]}}